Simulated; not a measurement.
{"material": "amorphous Sb₂₄Si₁₂S₆₄", "family": "chalcogenide glasses", "design": {"Ge": 0, "As": 0, "Sb": 24, "Si": 12, "Ga": 0, "chalcogens": {"S": 100}}, "nominal_atomic_percent": {"Sb": 24, "Si": 12, "S": 64.0}, "method": "Two learned potentials were used, both NEPs fitted to r²SCAN-D3. The second is the first, fitted further with 1,739 structures of Sb with S, Se or Te. The first cooled 16 melts of about 400 atoms from 1400 K at 0.5 K/ps in LAMMPS. The second cooled 16 melts of about 400 atoms from 1400 K at 0.5 K/ps in LAMMPS. The melts were cooled under 0.1 GPa, which was then released. The density and the number density are the first potential's, at 300 K, over the 16 of its glasses that stayed amorphous. The neighbours are the second's, at 300 K, over the 16 of its own that stayed amorphous, and its density is given apart, as that hasn't been compared with measurements. The mean coordination counts an atom's neighbours, which lie within 1.18 times the sum of the covalent radii. The neighbours are counted in the same way. The rest are means over small cells of about 82 atoms, which the second potential quenched faster, at its own density. r²SCAN-D3 in the DFT code relaxed the atoms without spin, with the volume held, and HSE06 was run on the result. A gap lies between a cell's highest filled and lowest empty levels at Γ. The gap without tail states leaves about four orbitals per hundred atoms out of each band. The formation energy is from the elements' crystals, with no correction. The quench is many orders of magnitude faster than any real melt's, and the glass has no hydrogen or pores, so a deposited film may be denser or lighter. This composition may crystallise or unmix when it is really melted. The potentials' structures are approximate, which can leave the gaps a little too narrow, and the second's haven't been compared with measurements. No glass with Sb and without Ge was compared with measurements. In such selenides the first potential has given Sb four Se at 2.72 Å, where measured Ge–Ga–Sb–Se glasses have three at 2.58 Å, so its network, and with it the density, may be an artefact.", "check_against_measurements": {"summary": "This method's density was compared with 44 bulk chalcogenide glasses. It was 5% low on average and 12% low at worst, and a change between any two was off by 4.4% (root mean square). Between like glasses of one series it did no better than keeping the volume of an atom constant. The error follows the composition, for a reason that is unchecked. Ge–As–Se glasses with at most 25% Ge and at least 60% Se were 6 to 10% too light and GeS₂ 12%, while selenides with 33 to 40% Ge were within 2%, glasses with Ga within about 3%, and tellurides 0 to 5% too light. The number density is the same quantity over the known mean mass, so it has the same errors. No deposited film was compared, and nor was any gap, formation energy or coordination number.", "properties": {"density": {"bar": "met", "least_change_taken_as_resolved": "13%"}, "number density": {"bar": "met", "least_change_taken_as_resolved": "13%"}}}, "density_g_per_cm3": {"mean": 3.092, "standard_error": 0.01}, "atoms_per_nm3": {"mean": 35.056, "standard_error": 0.117}, "mean_coordination": {"mean": 2.502, "standard_error": 0.003}, "formation_energy_ev_per_atom": {"mean": -0.372, "standard_error": 0.002}, "r2scan_gap_ev": null, "r2scan_gap_without_tail_states_ev": {"mean": 2.38, "standard_error": 0.022}, "hse06_gap_ev": null, "hse06_gap_without_tail_states_ev": {"mean": 2.938, "standard_error": 0.026}, "each_glass_density_g_per_cm3": [3.103, 3.077, 3.052, 3.138, 3.073, 3.109, 3.019, 3.165, 3.096, 3.121, 3.13, 3.01, 3.076, 3.102, 3.078, 3.118], "neighbours": {"Sb": {"Sb": {"number": 0.003, "distance_angstrom": 3.257}, "Si": {"number": 0.003, "distance_angstrom": 2.91}, "S": {"number": 3.044, "distance_angstrom": 2.491}}, "Si": {"Sb": {"number": 0.005, "distance_angstrom": 2.91}, "Si": {"number": 0.044, "distance_angstrom": 2.576}, "S": {"number": 4.0, "distance_angstrom": 2.131}}, "S": {"Sb": {"number": 1.141, "distance_angstrom": 2.491}, "Si": {"number": 0.75, "distance_angstrom": 2.131}, "S": {"number": 0.116, "distance_angstrom": 2.056}}}, "small_cells": {"asked": 6, "relaxed": 6, "with_hse06": 6, "whose_relaxation_ended_early": 0, "with_crystalline_order": 0}, "second_potentials_density_g_per_cm3": {"mean": 3.058, "standard_error": 0.008}, "notes_on_the_results": {"why_null": "Values of r2scan_gap_ev and hse06_gap_ev that aren't known to be sound are left out."}, "run_times": ["the first learned potential's quench at 0.5 K/ps in LAMMPS, 4 melts to a run, 4 runs (400 atoms): 7,330 to 7,431 s each on 4 vCPUs (AMD EPYC).", "the second learned potential's quench at 0.5 K/ps in LAMMPS, 16 melts to a run: 5,338 s on 16 vCPUs (AMD EPYC).", "the second learned potential's quench of small cells in LAMMPS, 6 cells to a run: 124 s on 8 vCPUs (AMD EPYC).", "r²SCAN-D3 relaxation of the atoms in the DFT code, 6 cells to a run: 427 s on 16 vCPUs (Intel Xeon).", "HSE06 single point, 6 cells to a run: 97 s on 16 vCPUs (AMD EPYC).", "r²SCAN-D3 single point, 6 cells to a run: 47 s on 16 vCPUs (AMD EPYC)."]}